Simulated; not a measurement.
{"formula": "Pd2RhTe2", "space_group": "Ibam", "property": "optical response and colour of a metal", "method": {"name": "r²SCAN", "program": "dft", "known_error": "In our tests on 21 metals, its reflectance near 633 nm missed the measured one by 4 percentage points in the median, but by 19 to 28 in copper, TiN and AuAl₂, and in an earlier test by 38 in VN."}, "notes": ["The spectrum is that of independent particles, without local fields or spin–orbit coupling. The free electrons' damping isn't calculated, but taken as 0.1 eV. The transitions between bands are smeared by 0.1 eV, and their lifetimes, which would smooth peaks and dips, are left out.", "A reflectance is a flat surface's at normal incidence, and the colour is that of its mirror reflection in daylight. They and ε are means over polarisations. The film is free-standing and has that mean ε, and the sunlight is AM1.5G. The sphere is far smaller than the wavelength, and a value for a range is a mean over photon energy.", "The lowest plasmon is taken as the first energy at which ε₁ rises through zero with an ε₂ under 2, or under 5 if that zero is sharp. The strongest peak of energy loss can lie far higher. Over 8 eV ε₁ often grazes zero, so the plasmon can be many eV wide, and another zero could have counted. Its energy hasn't been tested against measurement."], "values": {"unscreened_plasma_energy_of_free_electrons_eV": 3.63, "least_unscreened_plasma_energy_over_polarisations_eV": 3.26, "polarisation_of_plasmon_and_onset": "along c", "lowest_plasmon_eV": 17.81, "interband_onset_eV": null, "reflectance_percent": {"450 nm": 52, "550 nm": 59, "633 nm": 57, "650 nm": 57}, "permittivity_at_633_nm": {"ε1": -0.22, "ε2": 23}, "interband_ε2": {"0.5 eV": 55, "0.75 eV": 38, "1 eV": 29, "1.25 eV": 28, "1.5 eV": 26, "2 eV": 23, "3 eV": 12, "5 eV": 6.4}, "plasmonic_quality_−ε1/ε2_at_633_nm": 0.01, "colour_CIELAB": {"L*": 81, "a*": -2, "b*": 5, "C*": 5}, "sunlight_absorbed_by_an_opaque_piece_percent": 42, "daylight_through_a_10_nm_film_percent": 22, "width_of_hyperbolic_range_eV": 0.0, "absorption_of_a_small_sphere_in_water_um2_per_um3": {"400 to 700 nm": 17, "700 to 1350 nm": 4.9}, "mean_interband_ε2_from_800_to_2500_nm": 33}, "structure": {"cell": {"a": 6.431, "b": 10.956, "c": 5.534}, "sites": [["Pd", "8j", 0.138, 0.391, 0], ["Rh", "4a", 0, 0, 0.25], ["Te", "8j", 0.2338, 0.145, 0]], "relaxed_in": "r²SCAN", "starting_structure": "a calculated one from the Open Quantum Materials Database"}, "ground_state": {"method": "r²SCAN", "program": "dft", "energy_above_hull_meV_per_atom": 0, "magnetic_order": "none"}, "notes_on_the_results": {"notes": ["The free electrons' plasma energy is 3.63 eV (3.3 along a, 3.8 along b and 3.8 along c). The plasmon is given for light polarised along c, where the crystal conducts best. That polarisation's ε₁ first rises through zero at 1.06 eV, but with an ε₂ of 28 that is too damped to count as a plasmon. The lowest zero that is sharp, or has little loss, is the plasmon at 17.81 eV.", "For light polarised along c, the ε₂ of the transitions between bands is already over 1 at 0.3 eV, the lowest energy that is looked at, so no onset is given. A clear window, in which it stays under 1 just above the plasmon, is looked for only where the plasmon lies under 5 eV.", "At 633 nm, by axis, ε is 3.0 + 21i along a, −8.0 + 20i along b and 4.4 + 27i along c. Depending on the polarisation, it reflects 52% along a, 63% along b and 56% along c, a contrast of 10 points by the unrounded values.", "The absorption of a small sphere of it in water has no strong, clear peak between 0.5 and 5 eV, but rises to 61 μm² per μm³ by 5 eV. The sphere's plasmon needs ε₁ near −3.5 and a small ε₂.", "From 0.85 eV to 2.26 eV, ε₁ is negative for one polarisation and positive for another, and that is the widest of several such stretches. But to count as hyperbolic it has to be larger in size than ε₂ in both, and no such range is 0.05 eV wide. Within that stretch it comes nearest at 1.32 eV, where ε is 12 + 28i along a, −9.2 + 30i along b and 0.96 + 24i along c."]}, "run_times": {"this_property": ["r²SCAN single point with independent-particle optics (10 atoms, 300 k-points, 150-point k-mesh for the optics, 174 bands, k·p interpolation between the k-points): 2.7 min on 4 vCPUs (AMD EPYC)."]}}